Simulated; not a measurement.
{"material": "amorphous Nd₂O₃ on Si", "family": "amorphous insulators on silicon, germanium and other cubic channels", "design": {"channel": "Si", "host": "Nd", "guest": null, "share": 0.5, "nitrogen": 0}, "what": "one periodic stack of amorphous Nd₂O₃ and Si(001), with two interfaces", "formula": "Nd42O79Si88", "method": "A stack is periodic, with two abrupt interfaces on Si(001), and has no native oxide, interlayer, hydrogen or fixed charge. The insulator has just enough extra anions to take the electrons of the faces' cut bonds. The insulator was melted and quenched between the faces by the learned potential PET-MAD, with every mass set to 25 u, under restraints that keep the channel whole, its back bonds free of anions, the anions apart and the film unpolarised. Then r²SCAN relaxed it for up to about eight steps at one k-point, with the channel's inner planes held, and lined up the two sides by the potentials at their atoms. The insulator's edges are medians over 6 cells of the glass alone, which PET-MAD quenched and r²SCAN relaxed. They are from PBE0 with 1/ε∞ of exact exchange, in one snapshot of PET-MAD's zero-point and 300 K vibrations. The channel's edges are HSE06's at r²SCAN's lattice, with the valence edge raised as spin–orbit coupling raises r²SCAN's. The code is our DFT code, but for the channel's lattice and spin–orbit shift and the glass's ε∞, which are VASP's.", "check_against_measurements": {"summary": "This method failed its check, against internal photoemission from one group on 12 channels and photoemission from seven groups on silicon. Between channels, a change in the insulator's conduction edge over the channel's valence edge was 0.68 eV off (root mean square), where 0.5 was allowed and predicting no change gives 0.70. A change of insulator was 0.69 eV off for electrons, against 0.64, and 0.87 for holes, against 0.92. Without silica, both were about twice as far off as predicting no change. Against internal photoemission, the conduction edges of insulators other than silica lay 0.5 eV too low on silicon, on average, and 0.5 eV too high on germanium. Barriers for holes were 0.7 eV too high on average, and Al₂O₃'s and HfO₂'s on silicon 0.9 to 2.3 eV too high. Nine of the alloy channels weren't compared, SiGe among them. The channel's gap, which the barrier for electrons subtracts, is unchecked, as are the density, the permittivity and the bonds.", "properties": {}}, "known_limit": "Where our DFT code holds a lanthanide's 4f shell in the core, it uses pslibrary's PAW files with an added f projector. That projector was set by agreement with VASP, so a repeat in VASP isn't wholly independent.", "caveats": ["The potential feels no long-range field, and it sets where the ions near the interface end up, and so the interface's dipole. Melting eight pairs again in r²SCAN moved their mean barriers by up to 0.7 eV, and the standard errors leave that out.", "A stack has a gap if r²SCAN gives it over 0.3 eV at its one k-point. The others are averaged in, and the mean is unsound if they are the majority.", "The learned potential treated Nd as La. DFT has Nd with its 4f shell in the core, so the edges leave out any 4f levels.", "By our own rule, a cell is partly crystallised if its cations' strongest Bragg peak is over half a perfect crystal's. Glassy ones have 0.15 to 0.4 of it, and some lie between.", "The hybrid's gaps of these glasses can miss those of real films by about 2 eV either way. Silica's is 9.9 eV against a measured 8.9 (Afanas'ev and Stesmans, 2000)."], "this_stack": {"electron_barrier_ev": 1.27, "hole_barrier_ev": 2.565, "r2scan_gap_at_one_k_point_ev": 1.225}, "mean_of_all_stacks": {"electron_barrier_ev": 1.434, "hole_barrier_ev": 2.401, "percent_with_a_gap": 100.0}, "partly_crystallised": false, "strongest_bragg_peak_of_the_cations": 0.494, "mean_atom_of_the_channel_faces": {"bonds_to_insulator_anions": 2.0, "bonds_to_insulator_cations": 0.0, "bonds_along_the_face": 0.0, "share_with_under_four_bonds": 0.0}, "largest_force_left_ev_angstrom": 0.048, "quench_ps": 13.8, "structure_from_learned_potential": {"lattice_angstrom": [[10.88, 0.0, 0.0], [0.0, 10.88, 0.0], [0.0, 0.0, 33.791]], "sites_fractional": [["Si", 0.9821, 0.9738, 0.3994], ["Si", 0.2765, 0.2729, 0.402], ["Si", 0.0105, 0.512, 0.4041], ["Si", 0.2209, 0.7188, 0.4072], ["Si", 0.5169, 0.0167, 0.3929], ["Si", 0.7412, 0.2027, 0.4013], ["Si", 0.4892, 0.4763, 0.407], ["Si", 0.7525, 0.7806, 0.4042], ["Si", 0.126, 0.3774, 0.3636], ["Si", 0.3747, 0.1331, 0.3589], ["Si", 0.128, 0.864, 0.3634], ["Si", 0.376, 0.6198, 0.3671], ["Si", 0.6338, 0.369, 0.3666], ["Si", 0.8817, 0.1162, 0.3584], ["Si", 0.625, 0.8722, 0.3572], ["Si", 0.8669, 0.6263, 0.3668], ["Si", 0.0037, 0.2525, 0.3221], ["Si", 0.248, 0.998, 0.3228], ["Si", 0.9952, 0.7464, 0.3231], ["Si", 0.2521, 0.5012, 0.323], ["Si", 0.5057, 0.2557, 0.3216], ["Si", 0.7504, 0.9986, 0.3191], ["Si", 0.4938, 0.7436, 0.3225], ["Si", 0.75, 0.4994, 0.3244], ["Si", 0.125, 0.125, 0.2817], ["Si", 0.375, 0.375, 0.2817], ["Si", 0.125, 0.625, 0.2817], ["Si", 0.375, 0.875, 0.2817], ["Si", 0.625, 0.125, 0.2817], ["Si", 0.875, 0.375, 0.2817], ["Si", 0.625, 0.625, 0.2817], ["Si", 0.875, 0.875, 0.2817], ["Si", 0.0, 0.0, 0.2415], ["Si", 0.25, 0.25, 0.2415], ["Si", 0.0, 0.5, 0.2415], ["Si", 0.25, 0.75, 0.2415], ["Si", 0.5, 0.0, 0.2415], ["Si", 0.75, 0.25, 0.2415], ["Si", 0.5, 0.5, 0.2415], ["Si", 0.75, 0.75, 0.2415], ["Si", 0.125, 0.375, 0.2012], ["Si", 0.375, 0.125, 0.2012], ["Si", 0.125, 0.875, 0.2012], ["Si", 0.375, 0.625, 0.2012], ["Si", 0.625, 0.375, 0.2012], ["Si", 0.875, 0.125, 0.2012], ["Si", 0.625, 0.875, 0.2012], ["Si", 0.875, 0.625, 0.2012], ["Si", 0.0, 0.25, 0.161], ["Si", 0.25, 0.0, 0.161], ["Si", 0.0, 0.75, 0.161], ["Si", 0.25, 0.5, 0.161], ["Si", 0.5, 0.25, 0.161], ["Si", 0.75, 0.0, 0.161], ["Si", 0.5, 0.75, 0.161], ["Si", 0.75, 0.5, 0.161], ["Si", 0.125, 0.125, 0.1207], ["Si", 0.375, 0.375, 0.1207], ["Si", 0.125, 0.625, 0.1207], ["Si", 0.375, 0.875, 0.1207], ["Si", 0.625, 0.125, 0.1207], ["Si", 0.875, 0.375, 0.1207], ["Si", 0.625, 0.625, 0.1207], ["Si", 0.875, 0.875, 0.1207], ["Si", 0.0053, 0.9965, 0.0792], ["Si", 0.2555, 0.2462, 0.0792], ["Si", 0.0046, 0.4973, 0.0825], ["Si", 0.2509, 0.7505, 0.0794], ["Si", 0.5031, 0.9977, 0.0796], ["Si", 0.7548, 0.2488, 0.0825], ["Si", 0.5033, 0.4987, 0.0795], ["Si", 0.7515, 0.7498, 0.079], ["Si", 0.1302, 0.3778, 0.0417], ["Si", 0.3863, 0.1254, 0.0376], ["Si", 0.1335, 0.8788, 0.0361], ["Si", 0.3775, 0.6244, 0.0394], ["Si", 0.6418, 0.3775, 0.0417], ["Si", 0.8843, 0.1325, 0.0422], ["Si", 0.6273, 0.8749, 0.0369], ["Si", 0.8883, 0.6239, 0.0421], ["Si", 0.994, 0.2719, 0.0011], ["Si", 0.2844, 0.9845, 0.9947], ["Si", 0.0273, 0.724, 0.9995], ["Si", 0.2344, 0.5159, 0.0002], ["Si", 0.5398, 0.2369, 0.0019], ["Si", 0.7425, 0.0319, 0.0029], ["Si", 0.4778, 0.7625, 0.9968], ["Si", 0.7905, 0.4801, 0.0018], ["Nd", 0.1028, 0.8888, 0.4959], ["O", 0.7885, 0.0543, 0.5561], ["O", 0.4362, 0.5816, 0.8838], ["O", 0.75, 0.3886, 0.725], ["Nd", 0.9413, 0.1849, 0.5734], ["O", 0.6196, 0.6681, 0.5976], ["O", 0.0866, 0.625, 0.6719], ["O", 0.7026, 0.6599, 0.8873], ["O", 0.5824, 0.4717, 0.8026], ["O", 0.8639, 0.8928, 0.889], ["Nd", 0.7278, 0.0825, 0.9017], ["Nd", 0.7437, 0.4071, 0.4742], ["O", 0.133, 0.8117, 0.8835], ["O", 0.2014, 0.3614, 0.8785], ["Nd", 0.0401, 0.7574, 0.7322], ["O", 0.7558, 0.3305, 0.8921], ["Nd", 0.0482, 0.7723, 0.6251], ["O", 0.2337, 0.2155, 0.4443], ["Nd", 0.8158, 0.9688, 0.6954], ["O", 0.5303, 0.6999, 0.9573], ["O", 0.2567, 0.7751, 0.4497], ["O", 0.3055, 0.3739, 0.768], ["O", 0.5646, 0.6129, 0.7277], ["Nd", 0.9734, 0.3323, 0.9036], ["O", 0.0081, 0.7702, 0.8013], ["Nd", 0.4652, 0.8054, 0.4775], ["O", 0.6628, 0.5082, 0.5262], ["O", 0.5277, 0.1953, 0.6303], ["O", 0.6227, 0.7833, 0.7991], ["O", 0.6391, 0.1312, 0.9849], ["Nd", 0.3998, 0.7114, 0.5946], ["O", 0.753, 0.2986, 0.592], ["Nd", 0.3815, 0.4317, 0.8345], ["O", 0.5848, 0.9799, 0.5071], ["Nd", 0.9576, 0.0704, 0.8193], ["Nd", 0.7843, 0.5216, 0.5794], ["O", 0.4457, 0.9679, 0.4314], ["O", 0.1563, 0.1586, 0.6125], ["O", 0.3111, 0.9679, 0.5046], ["Nd", 0.3429, 0.3219, 0.625], ["O", 0.8661, 0.8817, 0.4123], ["O", 0.4193, 0.4126, 0.6803], ["O", 0.7038, 0.8938, 0.6403], ["Nd", 0.7365, 0.7756, 0.9452], ["O", 0.2013, 0.8242, 0.5814], ["O", 0.4044, 0.9337, 0.7919], ["Nd", 0.3213, 0.1232, 0.7664], ["O", 0.8785, 0.7132, 0.5922], ["O", 0.7403, 0.548, 0.963], ["O", 0.0441, 0.5303, 0.747], ["Nd", 0.7426, 0.3359, 0.8243], ["O", 0.308, 0.0741, 0.6994], ["Nd", 0.1059, 0.1314, 0.6761], ["O", 0.814, 0.9863, 0.9632], ["O", 0.0725, 0.0924, 0.5244], ["Nd", 0.536, 0.3858, 0.7403], ["O", 0.6257, 0.1085, 0.4128], ["Nd", 0.7223, 0.8503, 0.5742], ["Nd", 0.5884, 0.466, 0.9187], ["Nd", 0.4478, 0.7869, 0.7397], ["O", 0.4276, 0.673, 0.5276], ["O", 0.541, 0.5214, 0.4494], ["O", 0.9094, 0.3212, 0.5204], ["O", 0.1339, 0.3485, 0.6811], ["Nd", 0.2471, 0.5045, 0.7143], ["O", 0.0579, 0.2244, 0.9608], ["Nd", 0.0653, 0.4688, 0.813], ["O", 0.2487, 0.7193, 0.7473], ["O", 0.1515, 0.0262, 0.7944], ["O", 0.4928, 0.3094, 0.9633], ["O", 0.9626, 0.768, 0.9588], ["Nd", 0.0347, 0.963, 0.9285], ["O", 0.4654, 0.3112, 0.8828], ["Nd", 0.942, 0.4596, 0.6934], ["O", 0.2754, 0.4576, 0.958], ["Nd", 0.7344, 0.6279, 0.7714], ["O", 0.1143, 0.615, 0.4174], ["O", 0.8803, 0.1688, 0.6642], ["O", 0.9581, 0.2862, 0.8242], ["Nd", 0.213, 0.6075, 0.9043], ["O", 0.0215, 0.5406, 0.8852], ["Nd", 0.2109, 0.8228, 0.8177], ["O", 0.4496, 0.7739, 0.6654], ["Nd", 0.6337, 0.0078, 0.7858], ["O", 0.2428, 0.0427, 0.9528], ["Nd", 0.0292, 0.2332, 0.4706], ["O", 0.901, 0.8585, 0.5103], ["O", 0.8424, 0.0086, 0.7612], ["Nd", 0.2766, 0.0302, 0.5687], ["O", 0.9535, 0.4385, 0.4414], ["Nd", 0.5387, 0.7612, 0.8635], ["O", 0.3794, 0.4843, 0.5866], ["O", 0.5854, 0.2753, 0.499], ["Nd", 0.4587, 0.4655, 0.5219], ["Nd", 0.6012, 0.1627, 0.5613], ["O", 0.9608, 0.1206, 0.8901], ["O", 0.8566, 0.5282, 0.8171], ["Nd", 0.9124, 0.7085, 0.8614], ["Nd", 0.7055, 0.2906, 0.6578], ["O", 0.0247, 0.9156, 0.6779], ["O", 0.6075, 0.9116, 0.9029], ["O", 0.3769, 0.8688, 0.9848], ["O", 0.6002, 0.9476, 0.7175], ["O", 0.775, 0.4954, 0.6475], ["Nd", 0.4874, 0.9879, 0.6586], ["O", 0.74, 0.1164, 0.8348], ["O", 0.0218, 0.0233, 0.4433], ["O", 0.6818, 0.7839, 0.4463], ["O", 0.1355, 0.625, 0.9847], ["O", 0.4686, 0.9392, 0.5912], ["Nd", 0.7761, 0.9811, 0.4789], ["Nd", 0.4226, 0.1334, 0.4787], ["O", 0.3879, 0.2092, 0.5482], ["O", 0.8306, 0.7172, 0.7118], ["O", 0.2329, 0.6043, 0.834], ["O", 0.385, 0.3689, 0.4175], ["Nd", 0.3087, 0.2587, 0.927], ["Nd", 0.659, 0.6805, 0.6663], ["O", 0.8891, 0.3738, 0.9848], ["O", 0.811, 0.2107, 0.4444], ["O", 0.5286, 0.1931, 0.772]]}, "structure_after_r2scan": {"lattice_angstrom": [[10.88, 0.0, 0.0], [0.0, 10.88, 0.0], [0.0, 0.0, 33.791]], "sites_fractional": [["Si", 0.9719, 0.9783, 0.3969], ["Si", 0.2726, 0.2747, 0.4039], ["Si", 0.0047, 0.5141, 0.405], ["Si", 0.2171, 0.718, 0.4074], ["Si", 0.5074, 0.0225, 0.3952], ["Si", 0.7364, 0.2029, 0.402], ["Si", 0.4881, 0.4761, 0.4081], ["Si", 0.7432, 0.7892, 0.4054], ["Si", 0.121, 0.3781, 0.3648], ["Si", 0.3686, 0.1362, 0.3595], ["Si", 0.1227, 0.864, 0.3639], ["Si", 0.3737, 0.6198, 0.3679], ["Si", 0.6308, 0.3699, 0.3672], ["Si", 0.8737, 0.1199, 0.3569], ["Si", 0.6143, 0.876, 0.3585], ["Si", 0.8613, 0.6307, 0.3683], ["Si", 0.0028, 0.2526, 0.3219], ["Si", 0.246, 0.9971, 0.3231], ["Si", 0.9926, 0.7453, 0.3233], ["Si", 0.2507, 0.4995, 0.3235], ["Si", 0.5038, 0.2546, 0.3219], ["Si", 0.7453, 0.9956, 0.3192], ["Si", 0.4916, 0.7425, 0.3225], ["Si", 0.7493, 0.4998, 0.3248], ["Si", 0.125, 0.125, 0.2817], ["Si", 0.375, 0.375, 0.2817], ["Si", 0.125, 0.625, 0.2817], ["Si", 0.375, 0.875, 0.2817], ["Si", 0.625, 0.125, 0.2817], ["Si", 0.875, 0.375, 0.2817], ["Si", 0.625, 0.625, 0.2817], ["Si", 0.875, 0.875, 0.2817], ["Si", 0.0, 0.0, 0.2415], ["Si", 0.25, 0.25, 0.2415], ["Si", 0.0, 0.5, 0.2415], ["Si", 0.25, 0.75, 0.2415], ["Si", 0.5, 0.0, 0.2415], ["Si", 0.75, 0.25, 0.2415], ["Si", 0.5, 0.5, 0.2415], ["Si", 0.75, 0.75, 0.2415], ["Si", 0.125, 0.375, 0.2012], ["Si", 0.375, 0.125, 0.2012], ["Si", 0.125, 0.875, 0.2012], ["Si", 0.375, 0.625, 0.2012], ["Si", 0.625, 0.375, 0.2012], ["Si", 0.875, 0.125, 0.2012], ["Si", 0.625, 0.875, 0.2012], ["Si", 0.875, 0.625, 0.2012], ["Si", 0.0, 0.25, 0.161], ["Si", 0.25, 0.0, 0.161], ["Si", 0.0, 0.75, 0.161], ["Si", 0.25, 0.5, 0.161], ["Si", 0.5, 0.25, 0.161], ["Si", 0.75, 0.0, 0.161], ["Si", 0.5, 0.75, 0.161], ["Si", 0.75, 0.5, 0.161], ["Si", 0.125, 0.125, 0.1207], ["Si", 0.375, 0.375, 0.1207], ["Si", 0.125, 0.625, 0.1207], ["Si", 0.375, 0.875, 0.1207], ["Si", 0.625, 0.125, 0.1207], ["Si", 0.875, 0.375, 0.1207], ["Si", 0.625, 0.625, 0.1207], ["Si", 0.875, 0.875, 0.1207], ["Si", 0.003, 0.9987, 0.0789], ["Si", 0.2543, 0.247, 0.0791], ["Si", 0.0031, 0.498, 0.0825], ["Si", 0.2495, 0.7509, 0.0795], ["Si", 0.501, 0.9982, 0.0794], ["Si", 0.7544, 0.2495, 0.0817], ["Si", 0.502, 0.4994, 0.0792], ["Si", 0.7499, 0.7505, 0.0789], ["Si", 0.1294, 0.3797, 0.0414], ["Si", 0.3811, 0.1236, 0.0371], ["Si", 0.1293, 0.8778, 0.0364], ["Si", 0.3752, 0.6253, 0.039], ["Si", 0.6368, 0.3758, 0.041], ["Si", 0.8838, 0.1338, 0.0402], ["Si", 0.6246, 0.875, 0.0367], ["Si", 0.8826, 0.6213, 0.042], ["Si", 0.9932, 0.2787, 0.9995], ["Si", 0.2756, 0.9835, 0.9941], ["Si", 0.0212, 0.7236, 0.0003], ["Si", 0.2302, 0.5198, 0.9992], ["Si", 0.5335, 0.2346, 0.0011], ["Si", 0.7387, 0.031, 0.0022], ["Si", 0.4731, 0.7651, 0.9963], ["Si", 0.7828, 0.4801, 0.0007], ["Nd", 0.0999, 0.9079, 0.4869], ["O", 0.7814, 0.0434, 0.5561], ["O", 0.4131, 0.5822, 0.8844], ["O", 0.7116, 0.3552, 0.7224], ["Nd", 0.9348, 0.1797, 0.5688], ["O", 0.6099, 0.6624, 0.6019], ["O", 0.0582, 0.6072, 0.6756], ["O", 0.6852, 0.6529, 0.8863], ["O", 0.5572, 0.4525, 0.8017], ["O", 0.8476, 0.8781, 0.8896], ["Nd", 0.7183, 0.0745, 0.9024], ["Nd", 0.7436, 0.3983, 0.4788], ["O", 0.1227, 0.803, 0.8841], ["O", 0.1791, 0.3608, 0.8786], ["Nd", 0.0112, 0.7378, 0.7362], ["O", 0.7345, 0.3265, 0.8946], ["Nd", 0.0359, 0.7604, 0.6319], ["O", 0.2327, 0.2201, 0.4473], ["Nd", 0.7989, 0.9677, 0.6985], ["O", 0.5245, 0.6987, 0.9571], ["O", 0.2569, 0.7772, 0.4494], ["O", 0.28, 0.3623, 0.7712], ["O", 0.5322, 0.5993, 0.7287], ["Nd", 0.9537, 0.3222, 0.9024], ["O", 0.9838, 0.778, 0.8029], ["Nd", 0.4567, 0.8208, 0.4802], ["O", 0.6699, 0.514, 0.5282], ["O", 0.5246, 0.1859, 0.6315], ["O", 0.5878, 0.781, 0.8032], ["O", 0.636, 0.1316, 0.984], ["Nd", 0.3929, 0.7055, 0.5978], ["O", 0.754, 0.2966, 0.5904], ["Nd", 0.3608, 0.4311, 0.8351], ["O", 0.5726, 0.9888, 0.5088], ["Nd", 0.9288, 0.0625, 0.8195], ["Nd", 0.7706, 0.5276, 0.5857], ["O", 0.4333, 0.9832, 0.4344], ["O", 0.15, 0.1603, 0.6116], ["O", 0.3031, 0.9623, 0.5082], ["Nd", 0.3446, 0.3064, 0.6202], ["O", 0.8564, 0.8911, 0.4133], ["O", 0.372, 0.3872, 0.6822], ["O", 0.6864, 0.8836, 0.6461], ["Nd", 0.7294, 0.7724, 0.9433], ["O", 0.2037, 0.818, 0.5963], ["O", 0.3738, 0.9263, 0.7882], ["Nd", 0.292, 0.1109, 0.7642], ["O", 0.8675, 0.7164, 0.5952], ["O", 0.7272, 0.5473, 0.9626], ["O", 0.022, 0.5243, 0.7526], ["Nd", 0.7191, 0.3272, 0.8281], ["O", 0.284, 0.0601, 0.6973], ["Nd", 0.0855, 0.1249, 0.6738], ["O", 0.8071, 0.9806, 0.9626], ["O", 0.066, 0.0983, 0.5202], ["Nd", 0.504, 0.3695, 0.7393], ["O", 0.6228, 0.1076, 0.4135], ["Nd", 0.7039, 0.8479, 0.5817], ["Nd", 0.5666, 0.4669, 0.9198], ["Nd", 0.4155, 0.7758, 0.7386], ["O", 0.4295, 0.6854, 0.5302], ["O", 0.5432, 0.5152, 0.4508], ["O", 0.9031, 0.3149, 0.5183], ["O", 0.0721, 0.3256, 0.694], ["Nd", 0.2061, 0.4765, 0.7164], ["O", 0.0609, 0.2429, 0.9583], ["Nd", 0.0424, 0.4568, 0.8158], ["O", 0.2195, 0.7151, 0.7497], ["O", 0.1261, 0.0242, 0.7985], ["O", 0.4794, 0.3067, 0.9633], ["O", 0.9518, 0.7684, 0.9604], ["Nd", 0.0222, 0.9473, 0.9254], ["O", 0.4452, 0.3175, 0.8839], ["Nd", 0.8978, 0.4576, 0.7034], ["O", 0.2703, 0.4626, 0.9567], ["Nd", 0.6851, 0.6177, 0.7769], ["O", 0.1114, 0.6141, 0.4191], ["O", 0.8617, 0.1413, 0.6642], ["O", 0.932, 0.2773, 0.8275], ["Nd", 0.1895, 0.5983, 0.9016], ["O", 0.9949, 0.5324, 0.8836], ["Nd", 0.187, 0.8189, 0.8164], ["O", 0.4329, 0.7673, 0.6674], ["Nd", 0.6029, 0.0008, 0.7856], ["O", 0.2257, 0.042, 0.953], ["Nd", 0.0225, 0.2367, 0.4678], ["O", 0.9103, 0.8615, 0.5047], ["O", 0.811, 0.0043, 0.7642], ["Nd", 0.2719, 0.012, 0.5719], ["O", 0.9459, 0.4393, 0.4421], ["Nd", 0.5206, 0.7591, 0.8686], ["O", 0.3842, 0.4775, 0.5858], ["O", 0.5741, 0.2777, 0.5035], ["Nd", 0.4701, 0.4836, 0.5225], ["Nd", 0.5997, 0.1596, 0.562], ["O", 0.937, 0.1091, 0.8913], ["O", 0.8299, 0.5218, 0.8157], ["Nd", 0.8896, 0.6964, 0.8589], ["Nd", 0.7021, 0.2765, 0.6559], ["O", 0.9976, 0.8982, 0.6833], ["O", 0.5955, 0.9082, 0.9067], ["O", 0.3722, 0.8712, 0.9839], ["O", 0.5795, 0.9309, 0.7192], ["O", 0.7499, 0.4887, 0.6516], ["Nd", 0.4722, 0.9782, 0.6616], ["O", 0.7089, 0.11, 0.8356], ["O", 0.018, 0.0378, 0.4389], ["O", 0.6701, 0.7985, 0.4476], ["O", 0.1295, 0.6269, 0.984], ["O", 0.4643, 0.9268, 0.5939], ["Nd", 0.7694, 0.9804, 0.481], ["Nd", 0.4121, 0.1367, 0.4847], ["O", 0.3838, 0.1886, 0.5542], ["O", 0.8042, 0.6732, 0.7192], ["O", 0.2087, 0.5946, 0.8332], ["O", 0.3812, 0.3716, 0.4179], ["Nd", 0.289, 0.2648, 0.9281], ["Nd", 0.6394, 0.6737, 0.6715], ["O", 0.8841, 0.3763, 0.9838], ["O", 0.806, 0.2079, 0.4454], ["O", 0.4942, 0.1764, 0.7684]]}, "definitions": "The barrier for holes is the channel's valence edge less the insulator's, and that for electrons is the insulator's conduction edge less the channel's. By our own rule, the glass's valence edge passes over one filled level for every 20 anions, which in oxides usually puts it 0.2 to 0.7 eV under the highest, and with nitrogen can put it further. Its conduction edge passes over up to as many empty levels that are spread over fewer than ten atoms.", "run_times": ["r²SCAN and HSE06 on the channel's crystal in our DFT code (8 atoms): 26 s on 16 vCPUs (Intel Xeon).", "melt, quench and vibrations of the glass with PET-MAD, 6 runs (95 atoms): 1,860 to 2,078 s each on 4 vCPUs (AMD EPYC).", "r²SCAN relaxation of the glass in our DFT code, 6 runs (95 atoms): 143 to 691 s each on 16 vCPUs (AMD EPYC, Intel Xeon).", "levels of the glass in our DFT code, once with HSE06 and twice with dielectric-dependent PBE0, 6 runs (95 atoms): 255 to 420 s each on 16 vCPUs (AMD EPYC, Intel Xeon).", "melt and quench of the insulator on the channel with PET-MAD, 10 runs (209 atoms): 491 to 1,402 s each on 16 vCPUs (AMD EPYC, Intel Xeon).", "r²SCAN relaxation of the stack in our DFT code, 10 runs (209 atoms): 142 to 438 s each on 16 vCPUs (AMD EPYC, Intel Xeon)."]}